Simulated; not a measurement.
{"formula": "Ra2CaRuO6", "space_group": "Fm-3m", "property": "band gap", "method": {"name": "HSE06, without phonons or spin–orbit coupling", "program": "The DFT code, with its own PAW data", "known_error": "In our one test on a magnet of a 4d or 5d metal HSE06's gap was about 2 eV wider than the measured one, and in 44 magnetic insulators of 3d metals it missed by 0.7 eV on average."}, "notes": ["HSE06 with spin–orbit coupling isn't set up here for magnets.", "Spin–orbit coupling, which is left out, may change this gap.", "The remaining notes are on the crystal's structure and ground state.", "Nearly all the compounds of Ra from which the hull is built are copies of like elements' compounds, so a missing competing phase is likelier than usual.", "Without a U, r²SCAN can turn an insulating oxide or halide with moments into a metal.", "The magnetic orders were compared without spin–orbit coupling, which is strong on Ru, and can change which is lowest.", "r²SCAN can give a metal moments that are too large, or that the real one lacks, and can choose the wrong order."], "caution": "Some of these results are doubtful; see the notes after them.", "values": {"band_gap_eV": 1.06, "gap_type": null, "least_direct_gap_eV": null, "band_gap_with_spin_orbit_eV": null}, "structure": {"cell": {"a": 8.439}, "sites": [["Ra", "8c", 0.25, 0.25, 0.25], ["Ca", "4a", 0, 0, 0], ["Ru", "4b", 0.5, 0.5, 0.5], ["O", "24e", 0.2721, 0, 0]], "relaxed_in": "r²SCAN", "starting_structure": "a guess, made by putting other elements into another crystal's structure, with its cell estimated from like compounds, by learned potentials and a fit to DFT's volumes"}, "ground_state": {"method": "r²SCAN", "program": "dft", "energy_above_hull_meV_per_atom": 0, "band_gap_eV": 0.0, "band_gap_with_spin_orbit_eV": 0.0, "magnetic_order": "antiferromagnetic"}, "notes_on_the_results": {"notes": ["The band edges were sought over the whole zone, but the least direct gap wasn't.", "HSE06's state is the lowest that the DFT code found in a search among other orbitals, spin states and valences, in the ground state's cell and magnetic order.", "It lies 20 meV per atom below the state that HSE06 reaches without a search, which has no gap.", "Its electrons have less symmetry than the structure, which wasn't relaxed in that state.", "A distortion would probably widen the gap.", "The search can miss a lower state, and doesn't try orders of the charges or orbitals that need a larger cell.", "The gap is from a k-mesh of 25 points, and changes by under 1% on one of 98.", "HSE06 can hold up moments and open a false gap in a compound of a 4d or 5d metal that is really a metal, as many ruthenates and molybdates are.", "The structure was relaxed as a metal's, since r²SCAN leaves it no gap.", "The remaining notes are on the crystal's structure and ground state.", "The Ru ions lie on a symmetry axis and, by a rough count from the net moment, may have their d level partly filled. Uniform strains that split it led to no clearly lower state, but no run started from a Jahn–Teller distortion that alternates from ion to ion. So r²SCAN could have missed a gap that needs such a distortion, or an order of the orbitals or charges.", "In its magnetic order, a distortion strains the crystal by up to 0.2%, which is averaged out in the structure that is given."]}, "run_times": {"this_property": ["HSE06 single point (20 atoms, 25 k-points, spin-polarised): 71 s on 16 vCPUs (Intel Xeon).", "HSE06 search for a lower state of the electrons (20 atoms, 25 k-points, spin-polarised): 33 min on 16 vCPUs (Intel Xeon).", "HSE06 single point with a search for the band edges (20 atoms, 25 k-points, spin-polarised): 2.2 min on 16 vCPUs (Intel Xeon).", "HSE06 single point with a search for the band edges, on a denser k-mesh (20 atoms, 98 k-points, spin-polarised): 5.2 min on 16 vCPUs (Intel Xeon).", "Together these used 11 vCPU-hours."]}}